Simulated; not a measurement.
{"formula": "Ta2NbGe6", "space_group": "C222", "property": "orbital make-up of the electronic states", "method": {"name": "r²SCAN, with Löwdin's projections of the states", "program": "our DFT code", "known_error": "In our tests on 61 crystals, our DFT code and VASP agreed within 0.05 eV on a centre and 1 point on a share nine times in ten, but another choice of orbitals often changes a share by 10 to 60% of itself, and typically moves a centre by 0.1 eV, or by 0.3 for an early metal's d and 0.7 for a metal's p."}, "notes": ["Our DFT code projects the states on free atoms' orbitals, made orthogonal by Löwdin's method, and our own script averages over energy, so counts and shares are approximate.", "A shell's centre is the mean energy of the middle 80% of its filled states, over all its element's atoms, and its marks are the means around their 10% and 90% points. Its count includes its share of the bonds, so a formally empty shell has one too.", "Energies are from the Fermi level, and states are counted down to −17 eV. A shell may have gaps between its marks, so its centre is a mean and needn't be a level. Weight in a distant band can pull a mark far out, and the centre too.", "Densities of states are of both spins, and are converged to about 5%, except beside narrow peaks and in dips. Those at the Fermi level are averaged over about 0.1 eV, so beside a steep edge they take in its tail.", "The rest of the states lies in shells that aren't named, such as most elements' outer s, or in no orbital, as between the atoms. Most metals' empty p shells aren't projected on, so their neighbours' counts and shares take in part of that weight.", "These states are calculated without spin–orbit coupling, which would split Ta 5d."], "values": {"filled_shells": {"Ta 5d": {"electrons_per_atom": 4.2, "centre_eV": -2.86, "lower_mark_eV": -7.7, "upper_mark_eV": -0.8}, "Nb 4d": {"electrons_per_atom": 4.5, "centre_eV": -2.76, "lower_mark_eV": -7.5, "upper_mark_eV": -0.7}, "Ge 4s": {"electrons_per_atom": 1.3, "centre_eV": -9.0, "lower_mark_eV": -12.4, "upper_mark_eV": -3.6}, "Ge 4p": {"electrons_per_atom": 2.7, "centre_eV": -4.25, "lower_mark_eV": -9.8, "upper_mark_eV": -1.6}}, "states_at_the_fermi_level_per_eV_per_atom": 0.42, "mean_states_per_eV_per_atom_in_ranges_from_the_fermi_level": {"−1.5 to 0 eV": 0.31, "−0.3 to 0 eV": 0.36, "0 to 0.3 eV": 0.32, "0 to 1.5 eV": 0.34}, "shares_at_the_fermi_level_percent": {"Ta 5d": 42, "Ge 4p": 25, "Nb 4d": 24, "Ge 4s": 6, "the rest": 3}, "states_at_the_fermi_level_per_eV_per_atom_of_its_element": {"Ta 5d": 0.79, "Nb 4d": 0.92, "Ge 4s": 0.037, "Ge 4p": 0.16}}, "structure": {"cell": {"a": 4.973, "b": 8.608, "c": 6.757}, "sites": [["Ta", "4k", 0.25, 0.25, 0.6655], ["Nb", "2a", 0, 0, 0], ["Ge", "4g", 0, 0.3361, 0], ["Ge", "8l", 0.2454, 0.4187, 0.3331]], "relaxed_in": "r²SCAN", "starting_structure": "a calculated one from the Alexandria database"}, "ground_state": {"method": "r²SCAN", "program": "our DFT code", "energy_above_hull_meV_per_atom": 17, "magnetic_order": "none"}, "notes_on_the_results": {"notes": ["Within 1.5 eV of the Fermi level the density of states, per eV and atom and averaged over about 0.1 eV, is highest (0.60) at +1.00 eV. It stays above half of that from +0.73 to +1.28 eV. Within 1.5 eV of the Fermi level it is lowest (0.17) at −0.45 eV."]}, "run_times": {"this_property": ["Our DFT code, r²SCAN single point with density of states (9 atoms, 384 k-points, 2,250-point k-mesh for the density of states): 54 s on 16 vCPUs (AMD EPYC)."]}}